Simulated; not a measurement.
{"formula": "In4Se3S", "space_group": "P6_3mc", "property": "orbital make-up of the electronic states", "method": {"name": "r²SCAN+rVV10, with Löwdin's projections of the states", "program": "our DFT code", "known_error": "In our tests on 61 crystals, our DFT code and VASP agreed within 0.05 eV on a centre and 1 point on a share nine times in ten, but another choice of orbitals often changes a share by 10 to 60% of itself, and typically moves a centre by 0.1 eV, or by 0.3 for an early metal's d and 0.7 for a metal's p."}, "notes": ["Our DFT code projects the states on free atoms' orbitals, made orthogonal by Löwdin's method, and our own script averages over energy, so counts and shares are approximate.", "A shell's centre is the mean energy of the middle 80% of its filled states, over all its element's atoms, and its marks are the means around their 10% and 90% points. Its count includes its share of the bonds, so a formally empty shell has one too.", "Energies are from the valence-band top, and states are counted down to −17 eV. A shell may have gaps between its marks, so its centre is a mean and needn't be a level. Weight in a distant band can pull a mark far out, and the centre too.", "The shares of the highest filled and the lowest empty state are means over any states that are degenerate with them. Those within 0.3 eV can differ, since a flatter band nearby can outweigh that state.", "The rest of the states lies in shells that aren't named, such as most elements' outer s, or in no orbital, as between the atoms.", "These states are calculated without spin–orbit coupling, which would split In 5p and Se 4p."], "caution": "The crystal's structure or ground state is in some doubt; see the notes after the results.", "structure": {"cell": {"a": 3.981, "c": 33.46}, "sites": [["In", "2a", 0, 0, 0], ["In", "2a", 0, 0, 0.0834], ["In", "2b", "1/3", "2/3", 0.2467], ["In", "2b", "1/3", "2/3", 0.3299], ["Se", "2a", 0, 0, 0.2083], ["Se", "2a", 0, 0, 0.3684], ["Se", "2b", "1/3", "2/3", 0.9615], ["S", "2b", "1/3", "2/3", 0.1164]], "relaxed_in": "r²SCAN+rVV10", "starting_structure": "a calculated one, made by putting other elements into a structure from the Materials Project or the Crystallography Open Database and relaxing it with the learned potential PET-OMat"}, "values": {"filled_shells": {"In 5s": {"electrons_per_atom": 1.1, "centre_eV": -5.65, "lower_mark_eV": -10.1, "upper_mark_eV": -2.4}, "In 5p": {"electrons_per_atom": 1.7, "centre_eV": null, "lower_mark_eV": null, "upper_mark_eV": -1.3}, "Se 4p": {"electrons_per_atom": 4.4, "centre_eV": -2.74, "lower_mark_eV": -5.5, "upper_mark_eV": -1.2}, "S 3p": {"electrons_per_atom": 4.6, "centre_eV": -3.12, "lower_mark_eV": -5.8, "upper_mark_eV": -1.5}}, "shares_within_0.3_eV_of_the_valence_band_top_percent": {"Se 4p": 54, "S 3p": 19, "In 5p": 17, "In 5s": 6, "the rest": 3}, "shares_within_0.3_eV_of_the_conduction_band_bottom_percent": {"In 5s": 40, "Se 4p": 20, "In 5p": 15, "S 3p": 6, "the rest": 19}, "shares_of_the_highest_filled_state_percent": {"Se 4p": 53, "S 3p": 22, "In 5p": 18, "In 5s": 4, "the rest": 3}, "shares_of_the_lowest_empty_state_percent": {"In 5s": 43, "Se 4p": 16, "In 5p": 15, "S 3p": 4, "the rest": 22}}, "ground_state": {"method": "r²SCAN+rVV10", "program": "our DFT code", "energy_above_hull_meV_per_atom": 8, "magnetic_order": "none"}, "notes_on_the_results": {"notes": ["Part of In 5p lies far down, among the s bands, which pull its lower mark down to −12.9 eV, and can pull its centre too, which comes out at −4.37 eV, so neither is given as a value.", "The remaining notes are on the crystal's structure and ground state.", "At its size, the gap in r²SCAN+rVV10 is typically 20 to 40% too narrow, by our tests, and can be under half the real one."]}, "run_times": {"this_property": ["Our DFT code, r²SCAN+rVV10 single point with density of states (16 atoms, 243 k-points, 768-point k-mesh for the density of states): 54 s on 16 vCPUs (AMD EPYC)."]}}